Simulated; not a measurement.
{"material": "amorphous SiO₂/largely crystalline HfO₂ with an oxide layer of 50% Pr and 50% W", "family": "dipole layers between amorphous silica and largely crystalline hafnia", "design": {"dopant": "Pr", "codopant": "W", "share": 50}, "added_cations_1e14_per_cm2": {"Pr": 3.63, "W": 3.63}, "method": "Learned potentials made this structure. NEP89 quenched the two films, and PET-MAD relaxed them, and then, with every mass set to 25 u, melted the middle of the stack at 5000 K, held it at 3200 K for 4.5 ps, cooled it to 1400 K in 9 ps and then to 100 K, and relaxed it. r²SCAN in our DFT code at 500 eV (PAW, Γ point, dipole correction) then relaxed it for up to 12 steps, towards 0.12 eV/Å. Atoms tagged 0 stayed where the potentials put them, and those tagged 2 moved as one body. The undoped stacks' and crystalline oxides' values were calculated beforehand in our DFT code, with the same PAW files. A threshold shift is the vacuum step of a blank, which is the same stack with a layer of HfO₂, less this stack's. The learned potential is poor for open 4f shells, so it melted La in place of Pr, and only the DFT relaxation tells the two apart. There Pr is trivalent, with its 4f electrons held in the core, so their levels are left out of the gap.", "check_against_measurements": "This method missed its check: for six elements, differences between mean shifts were 0.32 V off, where 0.25 was allowed and predicting no change gives 0.44. That supports a large change's direction, and not its size. The other quantities are unchecked. No measured shift was compared for Pr. No measured shift was compared for W.", "limits": "There is no silicon channel, gate metal or fixed charge, and the layer was put at the interface by hand. The potentials have no explicit long-range electrostatics. PET-MAD's energies favour large dipoles more than r²SCAN's do, so it probably exaggerates differences between layers. The slab's free faces can set its gap. The melt's height is fixed by an assumed volume for each oxide, which the added thickness mostly repeats.", "note": "This is one small glass. Its step scatters from glass to glass by 0.6 to 1.2 V, depending on the layer, so only the mean of many is a prediction. A state's shares are as our DFT code divides it among the atoms, and another division would give other shares.", "caution": "Some of these results are doubtful; see the notes after them.", "zero_of_the_shifts": "The blank only adds HfO₂ to HfO₂, which should shift nothing, yet its vacuum step lies 0.26 ± 0.05 V from that of the stack with no layer, for an unknown cause. So the zero of these shifts is unsure by about that much, and those from the blank were mostly more negative than the measured ones.", "threshold_shift_of_all_cells_V": {"mean": -0.408, "standard_error": 0.081, "cells": 127, "mean_from_the_stack_with_no_layer": -0.145}, "r2SCAN": {"vacuum_step_hafnia_less_silica_eV": -2.218, "slab_gap_eV": 3.123, "highest_filled_state_shares": {"Si": 0.02, "O": 0.96, "Hf": 0.01, "Pr": 0.01, "W": 0.0}, "lowest_empty_state_shares": {"Si": 0.01, "O": 0.39, "Hf": 0.05, "Pr": 0.02, "W": 0.54}, "threshold_shift_V": -0.087, "largest_force_left_eV_per_angstrom": 0.102, "dopants": {"Pr": {"effective_coordination_number": 5.73, "oxygen_bond_angstrom": 2.444, "share_of_its_oxygens_on_Si": 0.38, "share_of_its_oxygens_on_Hf": 0.52}, "W": {"effective_coordination_number": 4.15, "oxygen_bond_angstrom": 1.804, "share_of_its_oxygens_on_Si": 0.28, "share_of_its_oxygens_on_Hf": 0.44}}, "Si_O_Si_bridges": 40, "oxygens_on_one_Si": 16, "O_O_bonds": 0}, "structure_from_the_learned_potentials": {"cell_angstrom": [10.5, 10.5, 30.0], "elements": "Si O Si Si Si O O Si O O Si O O O O O Si O Si O O O O Si O Si Si O O O O Si O O O Si Si Si O O O Si Si Si Si O Si O O O O O O Si O O Si O O O O O O O O O Si O O Si O O Hf Hf O O O O Hf O Hf O O O O O O O Hf O O O O Hf Hf O O O Hf Hf O O Hf Hf O O O Hf O O O O O O O Hf Hf O Hf O O O O O O O O Hf O Hf O Hf Hf O O Hf O Hf O Hf O Hf Hf O Pr O O Pr Pr O O W O W O O O O W Pr O O O O O O O O O W", "tags": "00010100000110000111010101100011010000111011011010101100001101001110101121222121112211121121222212212221221122112221221111221112121121122122111111111111111111111111111111", "positions_angstrom": [[4.517, 4.554, 6.113], [3.075, 4.313, 6.807], [4.161, 9.939, 6.13], [9.885, 9.391, 12.702], [8.043, 7.101, 6.196], [5.07, 1.375, 19.825], [4.951, 3.144, 5.457], [3.866, 0.668, 8.611], [1.1, 3.578, 8.473], [8.564, 9.489, 8.562], [5.426, 1.963, 6.474], [7.1, 8.429, 10.552], [6.676, 0.478, 13.995], [9.339, 2.092, 8.202], [1.422, 2.11, 6.366], [8.844, 5.83, 5.6], [1.598, 0.598, 6.947], [0.752, 10.174, 13.007], [0.626, 1.282, 13.154], [7.031, 9.282, 15.855], [9.036, 8.365, 6.258], [9.074, 9.792, 11.301], [6.899, 2.22, 7.039], [9.779, 6.79, 11.449], [2.257, 0.732, 8.425], [4.786, 5.7, 10.859], [8.613, 8.832, 10.02], [7.51, 6.721, 7.694], [4.508, 1.939, 7.828], [8.569, 0.456, 6.305], [10.196, 7.833, 12.617], [6.939, 7.435, 11.884], [5.689, 4.797, 7.22], [0.899, 5.866, 14.612], [2.621, 10.382, 5.911], [6.006, 6.187, 7.992], [9.541, 4.578, 6.315], [8.461, 1.982, 6.82], [4.636, 1.797, 12.606], [5.679, 5.913, 9.536], [9.602, 7.565, 10.021], [9.264, 9.726, 7.095], [2.103, 5.918, 11.796], [2.227, 2.391, 16.622], [1.624, 3.633, 6.92], [0.948, 9.224, 17.712], [7.376, 9.455, 14.317], [5.227, 0.574, 5.659], [4.58, 0.511, 10.039], [0.638, 4.596, 6.056], [0.578, 5.878, 11.236], [5.017, 7.252, 7.272], [6.836, 8.503, 13.13], [2.22, 6.774, 14.451], [9.304, 4.631, 7.949], [4.519, 5.859, 5.122], [5.155, 7.275, 5.645], [0.322, 10.137, 7.139], [5.538, 6.675, 11.924], [8.958, 9.692, 14.031], [6.736, 7.377, 5.261], [2.058, 4.246, 19.457], [4.384, 8.617, 5.224], [4.37, 9.854, 7.77], [8.223, 6.421, 11.863], [9.652, 3.667, 10.354], [9.191, 2.967, 11.749], [8.979, 3.137, 5.798], [9.557, 6.608, 17.498], [10.008, 3.449, 8.834], [3.561, 6.139, 15.076], [10.495, 1.8, 14.557], [3.682, 2.904, 23.357], [1.975, 5.824, 20.775], [8.926, 1.493, 22.872], [3.685, 1.531, 24.832], [1.935, 4.021, 23.055], [1.519, 7.531, 19.916], [0.184, 2.907, 23.353], [8.607, 9.06, 18.609], [5.684, 10.335, 20.996], [0.839, 2.677, 17.528], [5.431, 1.493, 22.871], [3.68, 6.791, 24.803], [7.483, 0.812, 20.734], [2.03, 2.042, 13.022], [6.978, 8.647, 21.298], [1.938, 9.278, 23.043], [5.301, 4.87, 21.007], [9.072, 7.003, 20.175], [7.183, 4.352, 24.876], [0.16, 4.938, 21.08], [3.68, 4.349, 24.878], [0.186, 8.161, 23.324], [5.431, 5.499, 24.441], [8.931, 4.018, 23.061], [0.211, 9.619, 20.496], [3.689, 9.587, 24.862], [8.936, 0.237, 24.449], [8.66, 5.163, 21.006], [5.431, 4.019, 23.066], [0.185, 4.352, 24.87], [7.186, 8.158, 23.328], [3.552, 2.615, 19.507], [0.182, 6.791, 24.795], [5.428, 6.746, 22.849], [3.811, 3.384, 21.342], [0.255, 3.236, 19.455], [5.44, 9.276, 23.046], [1.935, 6.751, 22.845], [7.099, 4.692, 17.188], [3.764, 9.455, 21.168], [7.18, 1.533, 24.833], [0.187, 9.589, 24.862], [0.185, 1.532, 24.823], [9.448, 0.663, 20.855], [3.687, 8.159, 23.325], [7.18, 6.792, 24.804], [5.521, 9.14, 17.274], [6.01, 9.528, 19.169], [7.884, 1.821, 16.416], [6.006, 7.301, 17.823], [8.927, 6.748, 22.846], [7.19, 9.588, 24.867], [5.159, 4.06, 19.166], [3.494, 9.424, 18.281], [6.843, 6.01, 20.381], [1.934, 5.499, 24.434], [7.175, 3.622, 21.272], [7.18, 2.905, 23.359], [0.012, 2.345, 21.237], [7.203, 7.825, 19.498], [8.933, 5.499, 24.436], [3.548, 2.871, 17.457], [8.983, 4.155, 19.262], [5.438, 0.237, 24.45], [1.939, 1.495, 22.87], [0.53, 3.968, 14.386], [8.935, 9.276, 23.044], [1.938, 0.237, 24.448], [2.266, 4.481, 12.575], [2.28, 9.733, 19.928], [10.208, 7.99, 18.91], [3.885, 6.194, 20.806], [6.291, 0.745, 11.382], [4.734, 4.219, 11.492], [2.201, 3.434, 15.395], [4.582, 5.115, 16.792], [7.113, 2.541, 19.042], [5.392, 0.812, 16.781], [10.166, 1.659, 11.914], [6.375, 1.567, 15.532], [2.88, 2.509, 10.452], [8.532, 5.493, 16.464], [7.924, 6.398, 15.142], [9.654, 3.974, 12.922], [7.678, 2.456, 11.642], [1.713, 8.196, 15.183], [3.39, 2.928, 12.004], [10.239, 0.702, 16.733], [9.497, 1.493, 19.02], [2.698, 6.961, 17.439], [3.219, 6.094, 10.624], [4.089, 8.884, 15.906], [2.12, 1.189, 19.654], [2.035, 0.812, 16.32], [2.407, 7.092, 12.86], [5.668, 3.13, 15.259], [9.584, 4.179, 15.831], [2.526, 8.567, 16.819]]}, "structure_after_r2SCAN": {"cell_angstrom": [10.5, 10.5, 30.0], "elements": "Si O Si Si Si O O Si O O Si O O O O O Si O Si O O O O Si O Si Si O O O O Si O O O Si Si Si O O O Si Si Si Si O Si O O O O O O Si O O Si O O O O O O O O O Si O O Si O O Hf Hf O O O O Hf O Hf O O O O O O O Hf O O O O Hf Hf O O O Hf Hf O O Hf Hf O O O Hf O O O O O O O Hf Hf O Hf O O O O O O O O Hf O Hf O Hf Hf O O Hf O Hf O Hf O Hf Hf O Pr O O Pr Pr O O W O W O O O O W Pr O O O O O O O O O W", "tags": "00010100000110000111010101100011010000111011011010101100001101001110101121222121112211121121222212212221221122112221221111221112121121122122111111111111111111111111111111", "positions_angstrom": [[4.517, 4.554, 6.113], [3.075, 4.313, 6.807], [4.161, 9.939, 6.13], [9.991, 9.524, 12.645], [8.043, 7.101, 6.196], [5.453, 1.718, 19.792], [4.951, 3.144, 5.457], [3.866, 0.668, 8.611], [1.1, 3.578, 8.473], [8.564, 9.489, 8.562], [5.426, 1.963, 6.474], [7.118, 8.563, 10.614], [6.834, 0.712, 14.007], [9.339, 2.092, 8.202], [1.422, 2.11, 6.366], [8.844, 5.83, 5.6], [1.598, 0.598, 6.947], [0.866, 10.303, 12.965], [0.588, 1.382, 13.206], [7.22, 9.54, 15.864], [9.036, 8.365, 6.258], [9.175, 9.867, 11.239], [6.899, 2.22, 7.039], [9.798, 6.887, 11.503], [2.257, 0.732, 8.425], [4.816, 5.842, 10.888], [8.633, 8.884, 10.031], [7.51, 6.721, 7.694], [4.508, 1.939, 7.828], [8.569, 0.456, 6.305], [10.286, 7.961, 12.607], [6.963, 7.592, 11.959], [5.689, 4.797, 7.22], [1.04, 5.975, 14.644], [2.621, 10.382, 5.911], [6.006, 6.187, 7.992], [9.541, 4.578, 6.315], [8.461, 1.982, 6.82], [4.55, 1.901, 12.653], [5.7, 5.968, 9.552], [9.568, 7.578, 10.042], [9.264, 9.726, 7.095], [2.143, 6.108, 11.826], [2.496, 2.669, 16.621], [1.624, 3.633, 6.92], [1.288, 9.471, 17.727], [7.499, 9.674, 14.31], [5.227, 0.574, 5.659], [4.569, 0.542, 10.045], [0.638, 4.596, 6.056], [0.617, 5.998, 11.28], [5.017, 7.252, 7.272], [6.854, 8.701, 13.179], [2.367, 6.881, 14.493], [9.304, 4.631, 7.949], [4.519, 5.859, 5.122], [5.155, 7.275, 5.645], [0.322, 10.137, 7.139], [5.566, 6.824, 11.949], [9.059, 9.843, 13.954], [6.736, 7.377, 5.261], [2.411, 4.549, 19.517], [4.384, 8.617, 5.224], [4.37, 9.854, 7.77], [8.243, 6.574, 11.978], [9.701, 3.635, 10.37], [9.137, 3.046, 11.786], [8.979, 3.137, 5.798], [10.012, 6.772, 17.499], [10.008, 3.449, 8.834], [3.735, 6.285, 15.078], [10.591, 1.872, 14.664], [4.051, 3.299, 23.359], [2.329, 6.146, 20.814], [9.294, 1.888, 22.874], [4.053, 1.926, 24.834], [2.304, 4.417, 23.057], [1.844, 7.834, 19.94], [0.552, 3.302, 23.355], [8.995, 9.316, 18.51], [6.045, 10.683, 20.976], [1.145, 2.998, 17.564], [5.8, 1.888, 22.873], [4.049, 7.186, 24.805], [7.846, 1.151, 20.776], [1.863, 2.336, 12.951], [7.342, 9.003, 21.286], [2.306, 9.673, 23.045], [5.66, 5.186, 20.98], [9.398, 7.334, 20.17], [7.552, 4.747, 24.878], [0.504, 5.287, 21.114], [4.048, 4.744, 24.88], [0.555, 8.557, 23.326], [5.8, 5.895, 24.443], [9.3, 4.414, 23.063], [0.562, 9.956, 20.553], [4.057, 9.983, 24.864], [9.304, 0.632, 24.451], [9.009, 5.515, 21.006], [5.799, 4.414, 23.068], [0.554, 4.747, 24.872], [7.554, 8.553, 23.33], [3.906, 2.932, 19.484], [0.551, 7.186, 24.797], [5.797, 7.142, 22.851], [4.19, 3.683, 21.332], [0.598, 3.575, 19.471], [5.809, 9.671, 23.048], [2.304, 7.146, 22.847], [7.454, 5.015, 17.188], [4.129, 9.762, 21.159], [7.549, 1.929, 24.835], [0.556, 9.984, 24.864], [0.553, 1.928, 24.825], [9.813, 1.002, 20.908], [4.056, 8.554, 23.327], [7.549, 7.187, 24.806], [5.755, 9.426, 17.317], [6.398, 9.896, 19.14], [8.077, 1.965, 16.595], [6.276, 7.607, 17.877], [9.296, 7.143, 22.848], [7.558, 9.984, 24.869], [5.507, 4.387, 19.132], [3.801, 9.632, 18.294], [7.181, 6.357, 20.388], [2.303, 5.895, 24.436], [7.527, 3.971, 21.282], [7.549, 3.3, 23.361], [0.4, 2.68, 21.25], [7.546, 8.165, 19.488], [9.301, 5.894, 24.438], [3.812, 3.248, 17.422], [9.322, 4.492, 19.286], [5.806, 0.632, 24.452], [2.307, 1.89, 22.872], [0.749, 4.068, 14.255], [9.304, 9.672, 23.046], [2.307, 0.632, 24.45], [2.315, 4.674, 12.611], [2.614, 10.017, 19.938], [10.554, 8.201, 18.853], [4.235, 6.499, 20.856], [6.242, 0.846, 11.465], [4.744, 4.362, 11.545], [2.391, 3.56, 15.296], [4.959, 5.389, 16.811], [7.498, 2.863, 19.065], [5.506, 1.064, 16.713], [9.97, 1.66, 12.077], [6.625, 1.796, 15.582], [2.941, 2.652, 10.444], [8.928, 5.716, 16.43], [8.348, 6.681, 15.137], [9.696, 4.053, 12.925], [7.597, 2.623, 11.623], [1.91, 8.302, 15.272], [3.389, 3.091, 12.008], [10.53, 0.959, 16.888], [9.836, 1.815, 19.073], [3.067, 7.146, 17.503], [3.255, 6.25, 10.648], [4.353, 9.069, 15.895], [2.521, 1.471, 19.648], [2.321, 1.078, 16.42], [2.476, 7.26, 12.899], [5.993, 3.394, 15.334], [9.831, 4.312, 15.79], [2.83, 8.726, 16.824]]}, "notes_on_the_results": {"known_limit": "Where our DFT code holds a lanthanide's 4f shell in the core, it uses pslibrary's PAW files with an added f projector. That projector was set by agreement with VASP, so a repeat in VASP isn't wholly independent. "}, "run_times": ["melt and quench of 2 cells with the learned potential PET-MAD, 64 runs (170 atoms): 2,576 to 5,684 s each on 4 vCPUs (AMD EPYC, Intel Xeon).", "r²SCAN relaxation in our DFT code, 128 runs (170 atoms): 158 to 1,750 s each on 16 vCPUs (AMD EPYC, Intel Xeon).", "HSE06 single point in our DFT code, 4 runs (170 atoms): 580 to 999 s each on 16 vCPUs (AMD EPYC, Intel Xeon)."]}